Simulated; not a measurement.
{"formula": "CdInAlCl6", "space_group": "P312", "property": "spin–orbit splittings at the band edges", "method": {"name": "r²SCAN with spin–orbit coupling", "program": "dft", "known_error": "In our tests on 11 semiconductors with no atom heavier than tellurium, r²SCAN's split-off energies were typically 5% under the measured ones (in Carrier and Wei, arXiv:cond-mat/0403409), while its gaps are usually too narrow, and its spin splittings have had only one test against measurement (Sakano et al., arXiv:1205.3005)."}, "notes": ["The bands, and so the gap, were made self-consistent with spin–orbit coupling, with no atom moved.", "Coordinates of k are in the reciprocal axes of the conventional cell.", "The remaining notes are on the crystal's structure and ground state.", "The gap of a halide in r²SCAN+rVV10 is typically 25 to 35% too narrow, by our tests."], "values": {"r²SCAN_gap_without_the_coupling_eV": 3.57, "r²SCAN_gap_with_the_coupling_eV": 3.55, "valence_top_at": "near k = (0.33, 0.33, 0.17)", "conduction_bottom_at": "A", "valence_spin_splitting_meV": 5, "conduction_spin_splitting_meV": 0, "conduction_spin_splitting_coefficient_α_eV_Å": 0.07}, "structure": {"cell": {"a": 6.474, "c": 6.817}, "sites": [["Cd", "1a", 0, 0, 0], ["In", "1d", "1/3", "2/3", 0.5], ["Al", "1e", "2/3", "1/3", 0], ["Cl", "6l", 0.3662, 0.0501, 0.7982]], "relaxed_in": "r²SCAN+rVV10", "starting_structure": "a calculated one from the Alexandria database"}, "ground_state": {"method": "r²SCAN+rVV10", "program": "dft", "energy_above_hull_meV_per_atom": 59, "magnetic_order": "none"}, "notes_on_the_results": {"notes": ["Without the coupling, neither edge is a threefold level that lies clear of the other bands, so no split-off energy is given.", "Spins at the valence edge: the band's two branches lie 5.2 meV apart. The edge is a valley away from the k-points at which time reversal makes them meet, so it has no linear coefficient.", "Spins at the conduction edge: the band's two branches lie within 1 meV of each other. Near A they part by 2αk, with a linear coefficient α of 0.07 eV Å across [0 0 1] and next to nothing along it. The spins point towards the point or away from it, in a radial pattern, one way where k lies along [0 0 1] and the other way where it lies across that. Their component along any one axis makes up at most 50% of their squared length, with each direction of k weighted by its splitting squared. Rashba's pattern makes up 0% of the spins' squared length, with the same weights."]}, "run_times": {"this_property": ["r²SCAN single point, 2 runs (9 atoms): 7 s (4×4×4 k-mesh) and 20 s (192 k-points) on 4 vCPUs (Intel Xeon).", "r²SCAN single point with band energies, 3 runs (9 atoms, 4×4×4 k-mesh): from 14 s (bands at 16 k-points) to 27 s (bands at 55 k-points) on 4 vCPUs (Intel Xeon), summing to 59 s.", "r²SCAN+SOC single point with band energies (9 atoms, 4×4×4 k-mesh, with a search for the band edges over many further k-points): 10 s on 16 vCPUs (AMD EPYC).", "Together these used 8.4 vCPU-minutes."]}}